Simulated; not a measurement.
{"formula": "Ni2GaSeS2", "space_group": "P1", "property": "lattice thermal conductivity", "of": {"temperature_K": 300}, "method": {"name": "the phonons' Boltzmann equation with three-phonon, four-phonon and isotope scattering but none by spins, and wave-like tunnelling between branches, on forces from r²SCAN", "program": "The DFT code, phono3py 4.13 and FourPhonon 1.3, with our own scripts for the force constants", "known_error": "In our test of r²SCAN near 300 K on 44 crystals that are bonded in three dimensions, it lay typically 13% above single crystals' measured values and 50% above polycrystals', and one in ten was off by a factor of 2. None of those was a metal or a magnet, or held hydrogen."}, "notes": ["Se and S are ordered here on sites with like surroundings, over which a real sample may mix them at random. The conductivity is the ordered model's. Scattering by disorder is left out, so the disordered alloy's may be several times lower, above all where it mixes unlike masses.", "The conductivity is a mean over directions, for the perfect lattice as it is at 0 K, whether or not that survives to this temperature.", "The force constants were fitted to the forces in 142 randomly displaced supercells, without the long-range forces of Born charges, for which the crystal's gap in r²SCAN is too narrow.", "The forces are those of the antiferromagnetic state that was calculated, at 0 K. Heat that the spins carry is left out, and so is their scattering of phonons. That scattering would lower the lattice's part, above all where the spins are disordered. In our test at 300 K, MnF₂, MnO and MnTe, and NiO and Fe₂O₃ with a U, came out at 0.7 to 1.4 times their measured conductivities, but Cr₂O₃ at 3.4 times.", "The strongest bonds set the cubic forces' share, which says little of a loosely held atom.", "The carriers' medians are weighted by the heat that each mode carries, and that of the free path needn't be the product of the other two. These medians follow whichever modes still carry the heat, so more scattering can raise them.", "Branches are counted from the lowest at each wavevector.", "The phonons' mesh has 729 wavevectors, and a listed mode's share of the heat is that of all its equivalent wavevectors together. The modes nearest Γ also stand for the longer waves that the mesh misses, so their shares, and those of the lowest frequencies, depend on the mesh.", "Tunnelling between branches is in the conductivity, and is left out of the shares of the heat and of the medians.", "An element's sites are numbered in the order in which the structure lists them.", "The heat capacity and the diffusivity too are the vibrations' alone.", "Wavevectors q are in the reciprocal axes of the conventional cell.", "The remaining notes are on the crystal's structure and ground state.", "r²SCAN's large moments can open a gap in a chalcogenide or pnictide of Fe, Co or Ni that is really a metal, as FeSe is, though a real gap may also be over twice as wide.", "r²SCAN can choose the wrong magnetic order, or give one to a crystal that really has none."], "caution": "The crystal's structure or ground state is in some doubt; see the notes after the results.", "values": {"conductivity_W_per_m_K": 3.5, "conductivity_by_axis_W_per_m_K": {"a": 3.7, "b": 3.6, "c": 3.5}, "principal_conductivities_W_per_m_K": [3.2, 3.4, 3.9], "isotopically_pure_conductivity_W_per_m_K": 3.5, "conductivity_in_100_nm_grains_W_per_m_K": 2.4, "frequency_below_which_heat_is_carried_in_100_nm_grains_cm-1": {"50%": 59, "90%": 132}, "percent_of_heat_by_the_lowest_three_branches_in_100_nm_grains": 58, "lattice_thermal_diffusivity_mm2_per_s": 1.7, "isochoric_heat_capacity_MJ_per_m3_K": 2.01, "heat_carriers": {"median_free_path_nm": 31, "median_speed_km_per_s": 2.5, "median_lifetime_ps": 13, "percent_of_heat_capacity_that_carries_half_the_heat": 0.79}, "frequency_below_which_heat_is_carried_cm-1": {"50%": 44, "90%": 118}, "percent_of_heat_by_frequency_cm-1": {"0 to 20": 10, "20 to 40": 34, "40 to 60": 21, "60 to 80": 11, "80 to 100": 10, "100 to 120": 5, "120 to 140": 4, "140 to 160": 3, "over 160": 2}, "percent_of_heat_by_branch": {"1": 20, "2": 27, "3": 24, "4": 4, "5": 3, "6": 4, "7 to 36": 19}, "modes_that_carry_the_most_heat": [{"branch": 3, "at": "q = (1/9, 1/9, 0)", "equivalent_wavevectors": 2, "frequency_cm-1": 35, "speed_km_per_s": 4.9, "lifetime_ps": 53, "percent_of_heat": 3.5}, {"branch": 3, "at": "q = (1/9, 1/9, 1/9)", "equivalent_wavevectors": 2, "frequency_cm-1": 37, "speed_km_per_s": 4.9, "lifetime_ps": 47, "percent_of_heat": 3.0}, {"branch": 3, "at": "q = (1/9, 0, 0)", "equivalent_wavevectors": 2, "frequency_cm-1": 32, "speed_km_per_s": 4.8, "lifetime_ps": 36, "percent_of_heat": 2.3}, {"branch": 3, "at": "q = (0, 1/9, 0)", "equivalent_wavevectors": 2, "frequency_cm-1": 32, "speed_km_per_s": 4.7, "lifetime_ps": 34, "percent_of_heat": 2.0}, {"branch": 3, "at": "q = (0, 1/9, 1/9)", "equivalent_wavevectors": 2, "frequency_cm-1": 38, "speed_km_per_s": 4.8, "lifetime_ps": 28, "percent_of_heat": 1.8}, {"branch": 3, "at": "q = (0, 0, 1/9)", "equivalent_wavevectors": 2, "frequency_cm-1": 30, "speed_km_per_s": 4.9, "lifetime_ps": 27, "percent_of_heat": 1.7}, {"branch": 2, "at": "q = (0, 0, 1/9)", "equivalent_wavevectors": 2, "frequency_cm-1": 15, "speed_km_per_s": 2.5, "lifetime_ps": 97, "percent_of_heat": 1.6}, {"branch": 1, "at": "q = (1/9, 1/9, 1/9)", "equivalent_wavevectors": 2, "frequency_cm-1": 19, "speed_km_per_s": 2.9, "lifetime_ps": 65, "percent_of_heat": 1.5}], "heat_capacity_weighted_anharmonic_linewidth_percent_of_frequency": 1.4, "cubic_forces_at_classical_thermal_displacements_percent_of_harmonic": 21, "four_phonon_percent_of_heat_carrying_phonons_scattering": 15, "tunnelling_percent_of_conductivity": 4}, "structure": {"cell": {"a": 6.437, "b": 6.474, "c": 6.561, "alpha": 70, "beta": 78.77, "gamma": 60.87}, "sites": [["Ni", "1a", 0, 0, 0], ["Ni", "1a", 0.0487, 0.4553, 0.4809], ["Ni", "1a", 0.3882, 0.3457, 0.9805], ["Ni", "1a", 0.7027, 0.1789, 0.521], ["Ga", "1a", 0.3555, 0.8129, 0.5114], ["Ga", "1a", 0.7179, 0.6359, 0.0114], ["Se", "1a", 0.3542, 0.9644, 0.1161], ["Se", "1a", 0.7189, 0.7741, 0.6145], ["S", "1a", 0.0341, 0.1035, 0.6423], ["S", "1a", 0.0468, 0.6123, 0.119], ["S", "1a", 0.3486, 0.4431, 0.6221], ["S", "1a", 0.6975, 0.2717, 0.1539]], "relaxed_in": "r²SCAN", "starting_structure": "a calculated one from the Open Quantum Materials Database"}, "ground_state": {"method": "r²SCAN", "program": "dft", "energy_above_hull_meV_per_atom": 54, "magnetic_order": "antiferromagnetic"}, "notes_on_the_results": {"notes": ["The direction of the lowest principal value lies 39° from the normal to a and b.", "The conductivity would be 19% higher without four-phonon scattering, and 1% lower in the relaxation-time approximation.", "Our own correction for the longest sound waves, which phono3py's mesh samples poorly, gives 14% of the conductivity.", "The grains' walls are taken to scatter every phonon. The conductivity in grains includes 0.15 W/(m K) of tunnelling, which was calculated again with the walls' scattering added to the modes' widths.", "Tunnelling isn't calculated again for the mean values without four-phonon scattering and with one isotope of each element, but is held at 0.15 W/(m K).", "By the fitted force constants, the lowest optical mode at Γ is 63 cm⁻¹, with 50% of its kinetic energy on Ni (21% on Ni3 and 21% on Ni4), 21% on S, 18% on Ga and 11% on Se; and the lowest mode of the waves that double the cell, at q = (1/2, 1/2, 0), is 39 cm⁻¹, with 32% of its kinetic energy on Ni (19% on Ni1), 28% on Ga (16% on Ga2 and 13% on Ga1), 22% on Se (16% on Se1) and 17% on S. Under 40 cm⁻¹ the fit can be off by tens of cm⁻¹, and can hide a weak instability. A mode can be low because its atoms are heavy, so these shares needn't show which atom is held most loosely.", "A separate calculation of its harmonic spectrum, by frozen waves, found no imaginary mode at its own wavevectors.", "The remaining notes are on the crystal's structure and ground state.", "The crystal's relaxation began in space group Cc with 12 atoms in the primitive cell, and didn't keep that symmetry."]}, "run_times": {"this_property": ["Drawing of randomly displaced supercells: 4 s on 4 vCPUs (AMD EPYC).", "r²SCAN single point, 146 runs (spin-polarised): from 87 s (72 atoms, 16 k-points) to 32 min (120 atoms, 40 k-points) on 16 vCPUs, summing to 17 h.", "phono3py and FourPhonon, phonon Boltzmann transport with three-phonon scattering and randomly sampled four-phonon processes, after a fit of force constants to given forces (12 atoms, 729 three-phonon q-points): 18 min on 16 vCPUs (AMD EPYC).", "Together these used 274 vCPU-hours."]}}